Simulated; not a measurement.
{"formula": "LaAl", "space_group": "Cmcm", "property": "relaxed structure and ground state", "method": {"name": "optB86b-vdW", "program": "VASP 6.6.1", "in_general": "The crystal is relaxed with density functional theory in VASP, a plane-wave PAW code, using optB86b-vdW, a nonlocal van der Waals functional, with spin. DFT starts from a learned potential's guess (PET-MAD or PET-OMat) where that lies near the starting structure, and from the starting structure too where the guess goes far. A few collinear magnetic orders are tried wherever a moment survives, and the relaxation keeps the starting symmetry unless such an order lowers it. All this is at 0 K, for perfectly ordered crystals, without zero-point energy, spin–orbit coupling or a Hubbard U. VASP gives the energies, forces and stresses, and our own optimiser moves the atoms and the cell, with the stress corrected for the finite cutoff."}, "values": {"volume_Å3_per_atom": 25.98, "density_g_per_cm3": 5.3, "formation_energy_eV_per_atom": -0.43, "band_gap_eV": 0.0, "magnetic_order": "none"}, "structure": {"cell": {"a": 9.418, "b": 7.723, "c": 5.714}, "sites": [["La", "8g", 0.1786, 0.3355, 0.25], ["Al", "4a", 0, 0, 0], ["Al", "4c", 0, 0.6944, 0.25]], "relaxed_in": "optB86b-vdW", "starting_structure": "a calculated one from the Materials Project", "before_relaxation": {"space_group": "Cmcm", "cell": {"a": 9.471, "b": 7.795, "c": 5.742}, "sites": [["La", "8g", 0.1774, 0.3357, 0.25], ["Al", "4a", 0, 0, 0], ["Al", "4c", 0, 0.6983, 0.25]]}}, "notes_on_the_results": {"notes": ["Relaxed LaAl: space group Cmcm, 8 atoms in the primitive cell, 25.98 Å³ per atom, 5.30 g/cm³", "Neighbours: La has 8 Al at 3.22 to 3.58 Å and 5 La (1 at 3.36, 2 at 3.42 and 2 at 3.82 Å). Al1 has 4 Al (2 at 2.76 and 2 at 2.86 Å) and 8 La (4 at 3.40 and 4 at 3.58 Å) [icosahedron]. Al2 has 2 Al at 2.76 Å (62° apart) and 8 La (2 at 3.22, 2 at 3.24 and 4 at 3.32 Å).", "Formation energy: −0.430 eV per atom, from double hcp La (space group P6_3/mmc) and fcc Al (space group Fm-3m).", "Magnetism: no moments. No lower state came from starting with parallel spins.", "Band gap (optB86b-vdW): none, so it is a metal. The density of states at the Fermi level, averaged over about 0.1 eV, is 0.42 per eV per atom."]}, "run_times": {"this_calculation": ["VASP, optB86b-vdW single point, 4 runs (8 atoms): from 34 s (24 k-points, spin-polarised, light settings) to 81 s (120 k-points, spin-polarised, light settings) on 16 vCPUs, summing to 3.8 min.", "The learned potential PET-OMat, finite-difference Hessian to precondition DFT's relaxation, 2 runs (8 atoms): 10 to 12 s each on 4 vCPUs (AMD EPYC).", "VASP, optB86b-vdW relaxation, 2 runs (8 atoms): 3.2 min (240 k-points, 4 steps) and 3.7 min (96 k-points, 5 steps) on 16 vCPUs (AMD EPYC).", "VASP, optB86b-vdW single point with band energies (8 atoms, 200 k-points, bands at 118 k-points): 2.4 min on 16 vCPUs (AMD EPYC).", "Together these used 3.5 vCPU-hours."]}}